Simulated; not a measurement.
{"formula": "Ag3SnF8", "space_group": "C222", "property": "magnetic moments under pressure", "method": {"name": "r²SCAN, from cells of slightly less and more volume with the shape and atoms relaxed, at 0 K", "program": "dft", "known_error": "In our tests of r²SCAN on three strongly magnetic metals, the net moment's fall with pressure was within 12% of the measured one in two of them, but three times too small in YFe₂, and in 29 crystals whose d ln m/d ln V was 1 or more, another meta-GGA found no magnetic order in half, and typically differed by a factor of two in the rest."}, "notes": ["The values leave out spin–orbit coupling.", "The remaining notes are on the crystal's structure and ground state.", "Without a U, r²SCAN can turn an insulating oxide or halide with moments into a metal.", "r²SCAN can give a metal moments that are too large, or that the real one lacks, and can choose the wrong order."], "caution": "Some of these results are doubtful; see the notes after them.", "values": {"log_moment_slope_with_log_volume": 0.0, "hydrostatic_bulk_modulus_GPa": 21.9}, "structure": {"cell": {"a": 5.629, "b": 10.987, "c": 6.924}, "sites": [["Ag", "2a", 0, 0, 0], ["Ag", "4k", 0.25, 0.25, 0.7625], ["Sn", "2d", 0, 0, 0.5], ["F", "4g", 0, 0.193, 0], ["F", "4h", 0, 0.1826, 0.5], ["F", "8l", 0.2402, 0.0126, 0.7056]], "relaxed_in": "r²SCAN", "starting_structure": "a calculated one from the Alexandria database"}, "ground_state": {"method": "r²SCAN", "program": "dft", "energy_above_hull_meV_per_atom": 69, "magnetic_order": "ferromagnetic", "kind_of_order_is_decided_in_this_method": false}, "notes_on_the_results": {"notes": ["With 2% less and more volume (steps of 0.02 in ln V), and the shape and atoms relaxed, in the same magnetic order, the pressure changes by +0.47 and −0.41 GPa, which is a bulk modulus of 21.9 GPa. Each 1% of volume changes a by 0.70%, b by 0.32% and c by −0.02%.", "The integral of the spin density's size, which is 0.09 μB per atom, changes by −0.03% when squeezed and by −0.04% when stretched, so d ln m/d ln V is 0.00. The net moment changes by −0.001 and 0.000 μB per formula unit.", "In this method a strain lowers the structure's energy, so it is mechanically unstable, and these results are for it with its symmetry kept.", "The remaining notes are on the crystal's structure and ground state.", "The magnetic order is undecided, since the lowest states are too close to rank with confidence."]}, "run_times": {"this_property": ["r²SCAN relaxation in a fixed cell, 8 runs (12 atoms, 480 k-points, spin-polarised): from 46 s (2 steps) to 87 s (6 steps) on 16 vCPUs (AMD EPYC), summing to 7.8 min."]}}